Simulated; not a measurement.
{"what": "Modifying a surface, as before an etch: N replaced by O, on bare ZrN(100)", "coverage": "4 exchanges in the cell, which is 4.8 per nm², or 1/2 for each (1×1) cell of the unreconstructed face", "series": "The coverage changes, through 1, 2, 4, 6 and 8 in the cell.", "method": "Plane-wave PAW DFT in our DFT code, with a smooth cutoff centred on 570 eV, a shifted 4×4 mesh, a dipole correction, and Gaussian smearing of 0.2 eV, extrapolated to zero. Slabs and gases were relaxed in r²SCAN+rVV10. RPBE and rev-vdW-DF2 are single points on the r²SCAN+rVV10 structures and lattice, and of those only rev-vdW-DF2 has dispersion. The cell keeps the untreated lattice, so a modified layer can be strained. Energies have no zero-point, thermal or spin–orbit terms, and none is a barrier. Each slab's energy had a search for lower electronic states, spin-polarised ones included. Each gas is the lowest of a few shapes, in each functional's own lowest spin, which needn't be the measured ground state.", "starting_surface": "Zr₃₂N₃₂, over 83.8 Å². The slab was cut from the bulk crystal, with 4 atomic layers. The lowest 2 are held at the bulk's places.", "search": "Basin hopping with short anneals, on the learned potentials PET-MAD-XS and PET-MAD-S (1.6), which have no spin, tried 10,431 structures, with the added atoms on the surface, in its bonds and beneath it. The surface's own atoms could move, but none was added or lost beyond the exchange, which fixes only the net composition. A structure didn't count if a molecule had come off, if two like added atoms had bonded, if one lay among the held atoms, or if it stood over 6 Å above the starting top. DFT calculated 16 of them and relaxed 2, with PET-MAD-S choosing the optimiser's steps. DFT ranked them without spin, apart from the few that had a search for lower states, and then tried 1 of the others again with spin. The lowest in this cell needn't be the real surface's form, nor one that it can reach.", "known_errors": "This surface's values haven't been checked against measurements. On elemental metals, r²SCAN+rVV10 overbound 14 measured adatoms by a mean 12% of their bonds (0.41 eV), and RPBE erred by 5%. Against nine measured enthalpies of reactions among main-group gases, the bare electronic energies were off by a mean 2% (0.16 eV) in r²SCAN+rVV10, 8% in RPBE, 5% in rev-vdW-DF2 and 2% in HSE06. Against four of tungsten's fluorides, which also lack spin–orbit coupling, r²SCAN+rVV10 overbound by a mean 7% (0.9 eV). Removal energies haven't been checked against measurements, and aren't etch rates. They can jump by several eV between coverages, with how well the hole heals. Of about 1,600 whose remaining atoms another calculation also reached, a fifth were over 10% lower with the rest in its lowest known form. RPBE's removal energies can be far below the others'. In one test each on Si, TiN and HfO₂, relaxing the slabs in RPBE at its own volume raised them by 1, 5 and 19% (up to 0.65 eV), which closed under a fifth of that difference. A second search, twice as hard and from another seed, ended over 0.05 eV a cell above or below the first in 3 of 78 plain overlayers, and in 33 of 76 rebuilt layers. Those 33 differed by a median 3% of the mean reaction energy (0.04 eV), and four by over 10%. On the same structures and one k-point, VASP differed from our DFT code by a mean 0.7% in both 173 reaction energies (0.01 eV) and 100 removal energies (0.03 eV).", "lowest_structure_in_r²SCAN+rVV10": "The added atoms lie on the surface, and break none of its back bonds.", "reaction_energies_eV (negative is downhill)": [{"reaction": "N(surface) + H₂O(g) + 1/2 H₂(g) → O(surface) + NH₃(g)", "mean_from_the_starting_surface": {"r²SCAN+rVV10": -0.29, "RPBE": -0.2, "rev-vdW-DF2": -0.27}, "methods_on_its_sign": "they agree", "mean_from_2_to_4_in_the_cell": {"r²SCAN+rVV10": -0.24, "RPBE": -0.13, "rev-vdW-DF2": -0.21}}, {"reaction": "N(surface) + 1/2 O₂(g) → O(surface) + 1/2 N₂(g)", "mean_from_the_starting_surface": {"r²SCAN+rVV10": -1.78, "RPBE": -1.76, "rev-vdW-DF2": -1.85}, "methods_on_its_sign": "they agree"}], "taking_off_an_atom": {"about": "The energy to take one atom of the surface into the gas, alone or with ligands from within 5 Å. PET-MAD-S ranked up to 12 unlike atoms that have enough within that reach, mostly with only their own and the nearest others, and DFT relaxed what the easiest of those left behind. That had no further search, so each value is an upper bound on its reaction's energy in this cell. A lone atom was taken from a modified site. Bonds and moves are net changes, since a like atom can drop into the hole. Only these products were tried.", "from_this_surface": [{"leaves_as": "Zr(g)", "its_unpaired_electrons_in_r²SCAN+rVV10": 4, "energy_eV": {"r²SCAN+rVV10": 7.3, "RPBE": 6.6, "rev-vdW-DF2": 7.89}, "methods_on_the_sign": "they agree", "bonds_cut": {"Zr–N": 3, "Zr–O": 2}, "atoms_tried": 2, "largest_move_of_the_rest_Å": 0.19}, {"leaves_as": "ZrO₂(g)", "its_unpaired_electrons_in_r²SCAN+rVV10": 0, "energy_eV": {"r²SCAN+rVV10": 10.25, "RPBE": 7.86, "rev-vdW-DF2": 10.02}, "methods_on_the_sign": "they agree", "bonds_cut": {"Zr–N": 3, "Zr–O": 8}, "its_ligands": "It had 2 of its 2 ligands already.", "atoms_tried": 2, "largest_move_of_the_rest_Å": 0.22, "doubts": ["Some of these results are doubtful; see the notes after them."], "notes_on_the_results": {"doubts": ["It's magnetic in r²SCAN+rVV10 (0.7 μB over all atoms) but hardly or not at all in RPBE, so that may be r²SCAN's known excess of magnetism."]}}, {"leaves_as": "NO(g)", "its_unpaired_electrons_in_r²SCAN+rVV10": 1, "energy_eV": {"r²SCAN+rVV10": 10.94, "RPBE": 9.26, "rev-vdW-DF2": 10.7}, "methods_on_the_sign": "they agree", "bonds_cut": {"Zr–N": 5, "Zr–O": 5}, "its_ligands": "It had none of its 1 ligand, and took 1 from other atoms.", "atoms_tried": 1, "largest_move_of_the_rest_Å": 0.11}], "from_the_starting_surface": [{"leaves_as": "Zr(g)", "its_unpaired_electrons_in_r²SCAN+rVV10": 4, "energy_eV": {"r²SCAN+rVV10": 8.88, "RPBE": 8.31, "rev-vdW-DF2": 9.48}, "methods_on_the_sign": "they agree", "bonds_cut": {"Zr–N": 5}, "atoms_tried": 1, "largest_move_of_the_rest_Å": 0.18}]}, "the_modified_layer": {"about": "All in r²SCAN+rVV10, as means over each group. For the surface's own atoms, two numbers are the values before and after the modification. Bonds are judged by distance. A back bond joins two of the starting surface's atoms, other than H and terminal groups, and counts as broken once it's 25% longer or another atom has gone into it. ICOHP (more negative for a stronger covalent bond, and not a bond energy) and the bond order ICOBI come from our DFT code's own, still provisional projection, and compare only between bonds of the same elements. Bader's charges are left out where their basins are in doubt. Löwdin's depend on the projection, and show only trends.", "added_atoms": [{"atoms": "4 O, bonded to 5 Zr", "height_over_those_Å": 0.5, "Bader_charge_e": -1.53, "Löwdin_charge_e": -0.78, "O–Zr": {"length_Å": 2.362, "range_Å": [2.31, 2.38], "ICOHP_eV": -2.53, "ICOBI": 0.33}}], "lowest_and_highest_added_atom_over_the_starting_top_Å": [-0.09, -0.09], "mean_distance_to_the_nearest_like_added_atom_Å": {"O": 3.24}, "the_surface's_atoms": [{"atoms": "4 Zr, bonded to 1 O of the added atoms", "rise_Å": -0.06, "Bader_charge_e": [1.91, 1.98], "change_of_Löwdin_charge_e": 0.06, "back_bonds_an_atom": {"before": 6.0, "kept": 5.0, "lost_in_the_exchange": 1.0}, "kept_back_bonds": {"to": "N", "length_Å": [2.289, 2.263], "ICOHP_eV": [-3.19, -3.43], "ICOBI": [0.428, 0.467]}}, {"atoms": "8 Zr, bonded to 2 O of the added atoms", "rise_Å": 0.01, "Bader_charge_e": [1.99, 1.82], "change_of_Löwdin_charge_e": -0.07, "back_bonds_an_atom": {"before": 5.0, "kept": 3.0, "lost_in_the_exchange": 2.0}, "kept_back_bonds": {"to": "N", "length_Å": [2.251, 2.208], "ICOHP_eV": [-3.75, -3.99], "ICOBI": [0.598, 0.633]}}], "broken_back_bonds_in_the_cell": 0}, "levels_eV": {"work_function_before_and_after": {"r²SCAN+rVV10": [2.29, 2.67], "RPBE": [2.13, 2.27], "rev-vdW-DF2": [2.72, 2.9]}, "its_change": {"r²SCAN+rVV10": 0.38, "RPBE": 0.14, "rev-vdW-DF2": 0.18}}, "other_structures": {"others_that_r²SCAN+rVV10_relaxed_to_within_0.01_to_0.2_eV_a_cell": 0, "some_with_other_sites_or_bonds (which needn't be the next lowest)": [{"r²SCAN+rVV10_energy_above_this_one_eV_a_cell": 0.56, "added_atoms": "3 O bonded to 5 Zr; 1 O bonded to 6 Zr, with at least one of those over 0.6 Å above it. Broken bonds of the surface's own: 0."}]}, "structure": {"about": "Relaxed in r²SCAN+rVV10, in Cartesian Å, and without its 32 deepest atoms.", "cell": [[9.154, 0.0, 0.0], [0.0, 9.154, 0.0], [0.0, 0.0, 26.0]], "added": ["O 6.87 0.00 8.83", "O 4.58 6.87 8.83", "O 0.00 2.29 8.83", "O 2.29 4.58 8.83"], "others": ["N 4.58 2.29 9.02", "N 9.15 6.87 9.02", "N 2.29 0.00 9.02", "N 6.87 4.58 9.02", "Zr 0.08 9.07 8.78", "Zr 2.37 2.20 8.78", "Zr 4.66 4.49 8.78", "Zr 6.95 6.78 8.78", "Zr 9.07 4.66 8.78", "Zr 2.20 6.95 8.78", "Zr 4.49 0.09 8.78", "Zr 6.78 2.37 8.78", "Zr 9.15 6.87 6.62", "Zr 4.58 2.29 6.62", "Zr 6.87 4.58 6.62", "Zr 2.29 0.00 6.62", "N 2.27 2.31 6.60", "N 4.56 4.60 6.60", "N 6.85 6.88 6.60", "N 0.02 4.56 6.60", "N 2.31 6.85 6.60", "N 9.14 0.02 6.60", "N 4.60 9.14 6.60", "N 6.88 2.27 6.60", "Zr 6.87 0.00 6.52", "Zr 9.15 2.29 6.52", "Zr 4.58 6.87 6.52", "Zr 2.29 4.58 6.52"]}, "run_times": ["r²SCAN+rVV10 relaxation of the starting surface in our DFT code, with other functionals' single points (64 atoms): 1,320 s on 16 vCPUs (AMD EPYC).", "r²SCAN+rVV10 relaxations of a gas in our DFT code, with other functionals' single points, 8 runs (1 to 4 atoms): 29 to 800 s each on 8 vCPUs (AMD EPYC, AMD EPYC 9755, Intel Xeon).", "relaxations with the treatment undone, on the learned potential PET-MAD-S (1.6): 52 s on 32 vCPUs (AMD EPYC 9755).", "r²SCAN+rVV10 relaxations of the surfaces that products leave behind, in our DFT code, with other functionals' single points, 2 runs (61 to 63 atoms): 654 to 3,291 s each on 32 vCPUs (AMD EPYC, Intel Xeon).", "basin hopping on the learned potentials PET-MAD-XS and PET-MAD-S (1.6), 2 runs (64 atoms): 461 to 738 s each on 16 vCPUs (AMD EPYC, Intel Xeon).", "r²SCAN+rVV10 relaxations of a coverage's candidates in our DFT code, with other functionals' single points, 2 runs (64 atoms): 858 to 1,887 s each on 32 vCPUs (AMD EPYC)."]}